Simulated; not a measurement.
{"formula": "Sr2Rh2Ge", "space_group": "C2/c", "property": "relaxed structure and formation energy", "method": {"name": "r²SCAN", "program": "dft", "known_error": "On alloys and other crystals with few anions or none in our tests, it missed measured formation enthalpies by 0.05 eV per atom and volumes by 1.5% on average. Its competing phases and elements may have used any of our builds. Put on one zero, their energies agreed within 0.13 meV per atom in nine of ten, but about one magnetic run in fifty ended in another state."}, "notes": ["A learned potential took the relaxation's first steps, and DFT finished it. No distortion of lower symmetry was looked for, except any that an order of spins or orbitals brings, so the crystal may be unstable against one.", "The hull is built from a list of measured and predicted phases of these elements, in the same method. Most of those were relaxed by a learned potential and then loosely by DFT, which in a few left the potential's cell as it was.", "In our tests the cohesive energies of 22 transition metals missed by 0.4 eV per atom on average, and a compound carries its elements' errors in proportion.", "The states at the Fermi level are averaged over about 0.1 eV.", "The formation energy is relative to fcc Sr (ferromagnetic in r²SCAN, unlike the real metal; the moments lower that metal by about 8 meV per Sr atom), fcc Rh and diamond Ge."], "values": {"formation_energy_eV_per_atom": -0.58, "energy_above_hull_meV_per_atom": 15, "cohesive_energy_eV_per_atom": 4.25, "band_gap_eV": 0.0, "states_at_fermi_level_per_eV_per_atom": 0.6, "unenhanced_sommerfeld_coefficient_mJ_per_K2_per_mol_of_atoms": 1.41, "density_g_per_cm3": 6.6, "volume_Å3_per_atom": 22.83, "magnetic_order": "none", "dimensions_of_bonding": 3, "is_polar": false, "nearest_neighbours_Å": {"Rh–Ge": 2.49, "Sr–Rh": 3.13}, "neighbours": {"Sr": "6 Rh at 3.13 to 3.19 Å, 4 Ge at 3.29 to 3.76 Å and 5 Sr at 3.62 to 3.82 Å", "Rh": "2 Ge at 2.49 and 2.50 Å (105° apart), 2 Rh at 2.87 and 3.02 Å and 6 Sr at 3.13 to 3.19 Å", "Ge": "4 Rh (2 at 2.49 and 2 at 2.50 Å) and 8 Sr at 3.29 to 3.76 Å"}, "shortest_distances_of_other_pairs_Å": {"Ge–Ge": 3.97}, "lowest_mixture_of_other_formulas": [{"formula": "Sr2Rh3Ge", "space_group": "R-3m", "share_of_atoms": 0.533, "formation_energy_eV_per_atom": -0.527, "structure_is_from": "Alexandria"}, {"formula": "Sr3Rh2Ge2", "space_group": "Pbcm", "share_of_atoms": 0.389, "formation_energy_eV_per_atom": -0.676, "structure_is_from": "Alexandria"}, {"formula": "Sr5Rh2", "space_group": "C2/c", "share_of_atoms": 0.078, "formation_energy_eV_per_atom": -0.195, "structure_is_from": "Alexandria"}], "energy_above_that_mixture_meV_per_atom": -21}, "structure": {"cell": {"a": 10.144, "b": 5.99, "c": 7.683, "beta": 102.04}, "sites": [["Sr", "8f", 0.1476, 0.1312, 0.1432], ["Rh", "8f", 0.1276, 0.3665, 0.508], ["Ge", "4e", 0, 0.5848, 0.25]], "relaxed_in": "r²SCAN", "before_relaxation": {"source": "a calculated one from the Open Quantum Materials Database", "space_group": "C2/c", "cell": {"a": 10.244, "b": 6.032, "c": 7.732, "beta": 101.91}, "sites": [["Sr", "8f", 0.1478, 0.1308, 0.1439], ["Rh", "8f", 0.1284, 0.3662, 0.5081], ["Ge", "4e", 0, 0.5853, 0.25]]}}, "notes_on_the_results": {"notes": ["The crystal lies 15 meV per atom above another structure of this formula, one built by analogy with a form of Ca₂Pd₂Ge, in space group Fdd2. That structure has a formation energy of −0.595 eV per atom and 23.3 Å³ per atom, and is listed with 10 atoms in its primitive cell. On its own mesh of k-points, that structure's gap is zero in r²SCAN.", "The relaxed crystal is itself among the listed phases, one from OQMD.", "No lower state came from starting with parallel or opposed spins."]}, "run_times": {"relaxation_and_ground_state": ["The learned potential PET-MAD, first guess at the structure, which DFT may not use (10 atoms): 14 s on 4 vCPUs (AMD EPYC).", "r²SCAN single point, 2 runs (10 atoms): 20 s (48 k-points, spin-polarised) and 20 s (144 k-points, light settings) on 4 vCPUs (AMD EPYC).", "r²SCAN single point, 9 runs: from 8 s (10 atoms, 144 k-points, spin-polarised, light settings) to 17 s (20 atoms, 72 k-points, spin-polarised, light settings) on 16 vCPUs (AMD EPYC), summing to 1.9 min.", "r²SCAN relaxation (10 atoms, 192 k-points, 6 steps): 15 s on 16 vCPUs (AMD EPYC).", "r²SCAN single point with band energies (10 atoms, 192 k-points, bands at 298 k-points): 24 s on 16 vCPUs (AMD EPYC).", "Together these used 44 vCPU-minutes."]}}